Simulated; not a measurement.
{"series": "Ions by the loss of allyl from Ru(allyl)(CO)X, in the gas", "what_changes": "the ligand X", "about": "These values are gathered from the members' own records, and the series may have further members that aren't given here. A pair of members is compared in the methods that have both. The methods disagree on it if two put it in opposite orders, each by more than any stated margin, and it's otherwise too close to tell if one is within that margin. Signs are counted likewise. A percentage is null where the mean size is within the margin. Agreement between methods doesn't show that they're right.", "quantities": [{"quantity": "the threshold at 0 K of dissociative attachment, with the electron on what is lost, in eV", "methods_and_checks": ["A threshold is the least energy that an electron has to bring for the parts at rest, with no barrier or resonance calculated, and a negative one means that the step gives out energy. Single points in PySCF, in a triple-zeta basis with diffuse functions (quadruple zeta for CCSD(T)), on ωB97X-D3(BJ) structures, with a shared spin–orbit shift and, unless the value is vertical, zero-point energy. A member may never have been made. Each ion has the lowest form that any start reached. Other isomers weren't searched for, and may lie lower. Thresholds of attachment aren't checked against measurements."], "members": [{"member": "e⁻ + RuCp(allyl)(CO) → RuCp(CO) + allyl⁻ (X = Cp)", "ωB97M-V": 3.08, "PBE0-D3(BJ)": 3.13, "r²SCAN-D4": 3.11, "B2GP-PLYP-D3(BJ)": 3.5}, {"member": "e⁻ + Ru(allyl)Cl(CO) → RuCl(CO) + allyl⁻ (X = Cl)", "note": "CCSD(T) is unsure, since its triples move it by 0.61 eV for this value. The doublet of RuCl(CO) lies too close to its quartet to be sure of its spin.", "ωB97M-V": 2.68, "PBE0-D3(BJ)": 2.79, "r²SCAN-D4": 3.0, "B2GP-PLYP-D3(BJ)": 3.21, "CCSD(T)": 3.02}, {"member": "e⁻ + Ru(allyl)Br(CO) → RuBr(CO) + allyl⁻ (X = Br)", "note": "CCSD(T) is unsure, since its triples move it by 0.62 eV for this value. The doublet of RuBr(CO) lies too close to its quartet to be sure of its spin.", "ωB97M-V": 2.68, "PBE0-D3(BJ)": 2.79, "r²SCAN-D4": 3.01, "B2GP-PLYP-D3(BJ)": 3.23, "CCSD(T)": 3.03}, {"member": "e⁻ + Ru(allyl)I(CO) → RuI(CO) + allyl⁻ (X = I)", "note": "The methods disagree on the spin of RuI(CO): the doublet is lower in B2GP-PLYP-D3(BJ), by up to 0.02 eV. The relaxed RuI(CO) is taken as the quartet in every method. ωB97M-V is 0.37 eV from CCSD(T) for this value, so the main value is unsure. Its own record has more doubts.", "ωB97M-V": 2.68, "PBE0-D3(BJ)": 2.81, "r²SCAN-D4": 3.02, "B2GP-PLYP-D3(BJ)": 3.29, "CCSD(T)": 3.05}], "agreement": {"margin": 0.05, "all methods": {"on_each_member's_sign": {"agree": 4, "disagree": 0}, "on_each_pair's_order": {"agree": 3, "disagree": 0, "too_close_to_tell": 3}}, "PBE0-D3(BJ) against ωB97M-V": {"on_each_member's_sign": {"agree": 4, "disagree": 0}, "on_each_pair's_order": {"agree": 3, "disagree": 0, "too_close_to_tell": 3}, "mean_difference": 0.1, "mean_absolute_difference_as_percent_of_the_mean_size": 3.6, "mean_absolute_difference_in_changes_between_members_as_percent_of_their_mean_size": 20.0}, "r²SCAN-D4 against ωB97M-V": {"on_each_member's_sign": {"agree": 4, "disagree": 0}, "on_each_pair's_order": {"agree": 3, "disagree": 0, "too_close_to_tell": 3}, "mean_difference": 0.255, "mean_absolute_difference_as_percent_of_the_mean_size": 9.2, "mean_absolute_difference_in_changes_between_members_as_percent_of_their_mean_size": 78.3}, "B2GP-PLYP-D3(BJ) against ωB97M-V": {"on_each_member's_sign": {"agree": 4, "disagree": 0}, "on_each_pair's_order": {"agree": 3, "disagree": 0, "too_close_to_tell": 3}, "mean_difference": 0.527, "mean_absolute_difference_as_percent_of_the_mean_size": 19.0, "mean_absolute_difference_in_changes_between_members_as_percent_of_their_mean_size": 49.2}, "CCSD(T) against ωB97M-V": {"on_each_member's_sign": {"agree": 3, "disagree": 0}, "on_each_pair's_order": {"agree": 0, "disagree": 0, "too_close_to_tell": 3}, "mean_difference": 0.353, "mean_absolute_difference_as_percent_of_the_mean_size": 13.2, "mean_absolute_difference_in_changes_between_members_as_percent_of_their_mean_size": null}}}, {"quantity": "the threshold at 0 K of dissociative ionisation, in eV", "methods_and_checks": ["A threshold is the least energy that an electron has to bring for the parts at rest, with no barrier or resonance calculated, and a negative one means that the step gives out energy. Single points in PySCF, in a triple-zeta basis with diffuse functions (quadruple zeta for CCSD(T)), on ωB97X-D3(BJ) structures, with a shared spin–orbit shift and, unless the value is vertical, zero-point energy. A member may never have been made. Each ion has the lowest form that any start reached. Other isomers weren't searched for, and may lie lower. The check that follows covers only the members that are marked as within it. On 16 measured thresholds of dissociative ionisation (of halomethanes, three hydrides and three carbonyls), ωB97M-V is off by a mean of 0.25 eV (2.1%), which passes the limit of 3% that was set beforehand, as do its trends."], "members": [{"member": "e⁻ + RuCp(allyl)(CO) → RuCp(CO)⁺ + allyl + 2 e⁻ (X = Cp)", "ωB97M-V": 9.96, "PBE0-D3(BJ)": 10.03, "r²SCAN-D4": 10.03, "B2GP-PLYP-D3(BJ)": 10.33}, {"member": "e⁻ + Ru(allyl)Cl(CO) → RuCl(CO)⁺ + allyl + 2 e⁻ (X = Cl)", "note": "ωB97M-V is 0.51 eV from CCSD(T) for this value, so the main value is unsure. CCSD(T) is unsure, since its triples move it by 0.62 eV for this value.", "ωB97M-V": 11.61, "PBE0-D3(BJ)": 11.74, "r²SCAN-D4": 11.84, "B2GP-PLYP-D3(BJ)": 12.29, "CCSD(T)": 12.12}, {"member": "e⁻ + Ru(allyl)I(CO) → RuI(CO)⁺ + allyl + 2 e⁻ (X = I)", "note": "ωB97M-V is 0.37 eV from CCSD(T) for this value, so the main value is unsure.", "ωB97M-V": 11.27, "PBE0-D3(BJ)": 11.31, "r²SCAN-D4": 11.36, "B2GP-PLYP-D3(BJ)": 11.83, "CCSD(T)": 11.63}], "agreement": {"margin": 0.05, "all methods": {"on_each_member's_sign": {"agree": 3, "disagree": 0}, "on_each_pair's_order": {"agree": 3, "disagree": 0}}, "PBE0-D3(BJ) against ωB97M-V": {"on_each_member's_sign": {"agree": 3, "disagree": 0}, "on_each_pair's_order": {"agree": 3, "disagree": 0}, "mean_difference": 0.08, "mean_absolute_difference_as_percent_of_the_mean_size": 0.7, "mean_absolute_difference_in_changes_between_members_as_percent_of_their_mean_size": 5.5}, "r²SCAN-D4 against ωB97M-V": {"on_each_member's_sign": {"agree": 3, "disagree": 0}, "on_each_pair's_order": {"agree": 3, "disagree": 0}, "mean_difference": 0.13, "mean_absolute_difference_as_percent_of_the_mean_size": 1.2, "mean_absolute_difference_in_changes_between_members_as_percent_of_their_mean_size": 9.7}, "B2GP-PLYP-D3(BJ) against ωB97M-V": {"on_each_member's_sign": {"agree": 3, "disagree": 0}, "on_each_pair's_order": {"agree": 3, "disagree": 0}, "mean_difference": 0.537, "mean_absolute_difference_as_percent_of_the_mean_size": 4.9, "mean_absolute_difference_in_changes_between_members_as_percent_of_their_mean_size": 18.8}, "CCSD(T) against ωB97M-V": {"on_each_member's_sign": {"agree": 2, "disagree": 0}, "on_each_pair's_order": {"agree": 1, "disagree": 0}, "mean_difference": 0.435, "mean_absolute_difference_as_percent_of_the_mean_size": 3.8, "mean_absolute_difference_in_changes_between_members_as_percent_of_their_mean_size": 44.1}}}, {"quantity": "the threshold at 0 K of dissociative attachment, with the electron on what remains, in eV", "methods_and_checks": ["A threshold is the least energy that an electron has to bring for the parts at rest, with no barrier or resonance calculated, and a negative one means that the step gives out energy. Single points in PySCF, in a triple-zeta basis with diffuse functions (quadruple zeta for CCSD(T)), on ωB97X-D3(BJ) structures, with a shared spin–orbit shift and, unless the value is vertical, zero-point energy. A member may never have been made. Each ion has the lowest form that any start reached. Other isomers weren't searched for, and may lie lower. Thresholds of attachment aren't checked against measurements."], "members": [{"member": "e⁻ + RuCp(allyl)(CO) → RuCp(CO)⁻ + allyl (X = Cp)", "ωB97M-V": 2.47, "PBE0-D3(BJ)": 2.33, "r²SCAN-D4": 2.11, "B2GP-PLYP-D3(BJ)": 2.57}, {"member": "e⁻ + Ru(allyl)Cl(CO) → RuCl(CO)⁻ + allyl (X = Cl)", "ωB97M-V": 0.74, "PBE0-D3(BJ)": 0.74, "r²SCAN-D4": 0.75, "B2GP-PLYP-D3(BJ)": 0.98, "CCSD(T)": 0.97}, {"member": "e⁻ + Ru(allyl)I(CO) → RuI(CO)⁻ + allyl (X = I)", "ωB97M-V": 0.58, "PBE0-D3(BJ)": 0.62, "r²SCAN-D4": 0.64, "B2GP-PLYP-D3(BJ)": 0.92, "CCSD(T)": 0.86}], "agreement": {"margin": 0.05, "all methods": {"on_each_member's_sign": {"agree": 3, "disagree": 0}, "on_each_pair's_order": {"agree": 3, "disagree": 0}}, "PBE0-D3(BJ) against ωB97M-V": {"on_each_member's_sign": {"agree": 3, "disagree": 0}, "on_each_pair's_order": {"agree": 3, "disagree": 0}, "mean_difference": -0.0333, "mean_absolute_difference_as_percent_of_the_mean_size": 4.7, "mean_absolute_difference_in_changes_between_members_as_percent_of_their_mean_size": 9.5}, "r²SCAN-D4 against ωB97M-V": {"on_each_member's_sign": {"agree": 3, "disagree": 0}, "on_each_pair's_order": {"agree": 3, "disagree": 0}, "mean_difference": -0.0967, "mean_absolute_difference_as_percent_of_the_mean_size": 11.3, "mean_absolute_difference_in_changes_between_members_as_percent_of_their_mean_size": 22.2}, "B2GP-PLYP-D3(BJ) against ωB97M-V": {"on_each_member's_sign": {"agree": 3, "disagree": 0}, "on_each_pair's_order": {"agree": 3, "disagree": 0}, "mean_difference": 0.227, "mean_absolute_difference_as_percent_of_the_mean_size": 17.9, "mean_absolute_difference_in_changes_between_members_as_percent_of_their_mean_size": 12.7}, "CCSD(T) against ωB97M-V": {"on_each_member's_sign": {"agree": 2, "disagree": 0}, "on_each_pair's_order": {"agree": 1, "disagree": 0}, "mean_difference": 0.255, "mean_absolute_difference_as_percent_of_the_mean_size": 38.6, "mean_absolute_difference_in_changes_between_members_as_percent_of_their_mean_size": 31.3}}}]}